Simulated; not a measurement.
{"formula": "ScB2", "space_group": "P6/mmm", "property": "the elastic constants, and the bulk, shear and Young's moduli", "method": {"name": "small strains, starting from the crystal as relaxed in rVV10", "program": "VASP 6.6.1", "run_in": "rVV10", "as_run": ["VASP strained the relaxed crystal, in rVV10."], "in_general": "The cell is strained slightly along each independent direction, its atoms are relaxed, and the elastic constants are read from the stresses, in the ground state's own method and magnetic order. The moduli are Hill's means for a dense polycrystal at 0 K. They say how a perfect crystal gives at first, and nothing of when it yields or breaks. Our DFT code, VASP or ABINIT gives the forces and stresses, and our own scripts fit the constants to them. Outside our DFT code they also relax the atoms, and they correct VASP's stress for its cutoff."}, "notes": ["VASP strained the relaxed crystal, in rVV10."], "structure": {"cell": {"a": 3.143, "c": 3.536}, "sites": [["Sc", "1a", 0, 0, 0], ["B", "2d", "1/3", "2/3", 0.5]], "relaxed_in": "rVV10", "starting_structure": "a measured one from the Crystallography Open Database"}, "values": {"bulk_modulus_in_GPa": 191, "shear_modulus_in_GPa": 192, "Young's_modulus_in_GPa": 431}, "notes_on_the_results": {"notes": ["Elastic constants in GPa (atoms relaxed under strains of about 2%, x along a and y in the plane of a and b): C₁₁ = 490, C₁₂ = 50.5, C₁₃ = 68.7, C₃₃ = 369, C₄₄ = 180.", "A polycrystal, by Hill's mean: bulk modulus 191 GPa, shear modulus 192 GPa, Young's modulus 431 GPa, Poisson's ratio 0.12."]}, "run_times": {"this_calculation": ["The learned potential PET-OMat, finite-difference Hessian to precondition DFT's relaxation, 4 runs (3 atoms): 1 to 12 s each on 4 vCPUs (AMD EPYC), summing to 26 s.", "VASP, rVV10 relaxation in a fixed cell for the elastic constants, 4 runs (3 atoms, 11,109 k-points): from 36 s (1 step) to 5.7 min (2 steps) on 16 vCPUs (AMD EPYC), summing to 12 min.", "Together these used 3.2 vCPU-hours."]}}